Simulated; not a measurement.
{"formula": "CuAlGeS4", "space_group": "I-4", "property": "large polarons", "method": {"name": "r²SCAN, by Fröhlich's model and Feynman's solution of it, from the band masses, the Born charges and the vibrations at Γ", "program": "dft", "known_error": "In our tests on six simple semiconductors and halides, the electrons' coupling lay within 20% of the value that follows from measurements in five (listed by Devreese, arXiv:cond-mat/0004497) and was half of it in CuCl (whose measured phonon we took from memory), and holes, edges of d or f bands and compounds of Pb, Bi or Po weren't tested."}, "notes": ["Masses are in electron masses, at the polar phonons' energy from each band edge, and α is the Fröhlich coupling. The model leaves out short-range forces, which can trap a carrier whatever its α.", "Here k is in the reciprocal vectors of the cell that is given.", "The remaining notes are on the crystal's structure and ground state.", "r²SCAN puts Cu's and Ag's filled d levels too high, so such a compound's gap is typically 0.6 to 1.1 eV too narrow, and can close."], "structure": {"cell": {"a": 5.338, "c": 10.031}, "sites": [["Cu", "2a", 0, 0, 0], ["Al", "2b", 0, 0, 0.5], ["Ge", "2c", 0, 0.5, 0.25], ["S", "8g", 0.2452, 0.2498, 0.3719]], "relaxed_in": "r²SCAN", "starting_structure": "a calculated one, made by putting other elements into a structure from the Materials Project or the Crystallography Open Database and relaxing it with the learned potential PET-OMat"}, "values": {"electron_frohlich_coupling": 0.693, "electron_polaron_binding_meV": 32, "electron_polaron_mass_m_e": 0.99, "hole_frohlich_coupling": null, "hole_polaron_binding_meV": null, "hole_polaron_mass_m_e": null, "mean_longitudinal_polar_phonon_meV": 45}, "ground_state": {"method": "r²SCAN", "program": "dft", "energy_above_hull_meV_per_atom": 0, "magnetic_order": "none"}, "notes_on_the_results": {"notes": ["ε∞ is 6.12 and ε₀ is 8.29, and 1/ε∞ − 1/ε₀, as a mean over directions, is 0.0426. The longitudinal polar modes that screen most lie between 25 and 58 meV.", "Electrons, at the zone-boundary point k = (0, 0, 1): the conductivity mass is 0.88, and α uses ⟨√m⟩² = 0.85. Summed over the polar modes, α is 0.69, and with a mean phonon of 45 meV the length √(ħ/2mω) is 10.0 Å. The polaron is bound by 31.7 meV, and its mass is 0.99. Another valley at the zone-boundary point k = (0.5, 0.5, 0), 0.14 eV further from the gap, is left out.", "Holes, at Γ: the conductivity mass is 2.4, and α uses ⟨√m⟩² = 3.0. Summed over the polar modes, α is 1.32, and with a mean phonon of 45 meV the length √(ħ/2mω) is 5.3 Å. The polaron is bound by 60.5 meV, and its mass is 3.5. With the band's anisotropy, the coupling adds to the polaron's mass, to first order, as α = 1.92 would in a round band. By direction and band, the masses run from about 1.0 to 18 or more, so one mass stands for them only roughly. So heavy a carrier, with so short a length, may really be a small polaron, which this model doesn't describe. The conductivity mass and the polaron's mass are unsure, since they depend on how the band is interpolated and averaged between the calculated directions. None of these numbers for the holes counts as a value, since their masses depend too much on how the band is interpolated between the calculated directions, and since in r²SCAN another valley at a point near k = (0.58, 0.15, 0), or a flat stretch of the band, lies within 0.05 eV of their edge, and the model leaves that out.", "Each band within 0.12 eV of an edge is calculated out to 0.4 Å⁻¹ from it, and interpolated smoothly between the calculated directions. The conductivity mass is from the carriers' mean squared speed in those bands, by Boltzmann's weights. Their kT is set to two fifths of the phonons' energy, so that a parabolic band's current would be carried at that energy.", "For the coupling and the range of masses, a band is taken as a parabola in each direction, which understates α and the polaron's mass where it flattens further out. Where it doesn't reach the phonons' energy, the parabola is fitted where it comes nearest to that, and is rough. In the coupling, a split-off band counts by its Boltzmann factor at 300 K, or is left out if it's over 0.04 eV away and flat in some direction. A polaron's mass is the conductivity mass times the factor that Feynman's whole solution gives for the ellipsoid that best fits its band."]}, "run_times": {"this_property": ["r²SCAN DFPT Γ-point phonons, permittivity and Born charges with their ground state (7 atoms, 5×5×5 k-mesh, further k-points of its own for the field's response): 20 s on 16 vCPUs (AMD EPYC).", "r²SCAN single point with band energies, 6 runs (7 atoms, 75 k-points): from 6 s (bands at 5 k-points) to 10 s (bands at 45 k-points) on 4 vCPUs (AMD EPYC), summing to 52 s.", "Together these used 8.8 vCPU-minutes."]}}